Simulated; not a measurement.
{"formula": "Ca2HfO4", "space_group": "Pbam", "property": "point defect", "of": {"defect": "Al on Hf's site"}, "method": {"name": "r²SCAN supercell at one k-point, searched from several starting structures in PBEsol, relaxed in VASP, given its energies by single points in our DFT code, corrected for its size, and set against HSE06's band edges", "program": "VASP 6.6.1 for the supercells' structures, with our DFT code for their energies, our DFT code for the band edges and the permittivity, and pydefect 0.10.1 for the correction", "known_error": "Twenty-four acceptors' levels were 0.26 eV from measured ones on average, and mostly too deep, and localised holes were up to 0.8 eV too deep; formation energies were 0.5 eV off for Schottky and Frenkel pairs, nearly all in halides, and a like calculation of neutral oxygen vacancies was 0.8 eV off. All those tests but the oxygen vacancies' had VASP's energies for the supercells, and not our DFT code's. The cells weren't relaxed again in our DFT code, which would usually change the energies only slightly. A capture's relaxation and emission peak are more sensitive to that."}, "notes": ["Charges from +1 to −1 were calculated, in a supercell of 84 atoms whose images lie 11.3 Å apart. There, at one mean-value k-point, away from Γ, VASP relaxed ten defect structures with PBEsol, and then, with r²SCAN, the best at each charge that the defect held. A relaxation stops, often at its first step in the second functional, once it is predicted to gain under 4 meV more in the first or 8 meV in the second, and that gain is counted. One that runs out of steps may have up to 50 meV left. The size correction (after Kumagai and Oba) uses a static permittivity of 12 to 23 by axis.", "This Al has no valence electron left to give once the defect's charge is −1, so at +1 the further holes are on the host's atoms. Only the nearest neighbours are listed, so longer bonds may be left out. HSE06 often makes so wide a gap too narrow, by a few tenths of an eV or, in the widest, by over 2 eV, so levels may lie further from one edge or both than is given, and one just inside the true gap may be missed. The edges' error also passes into the formation energies of charged states, and of those with a shallow or localised carrier.", "The remaining notes are on the crystal's structure and ground state.", "The gap in r²SCAN is typically 20 to 30% too narrow, by our tests."], "caution": "The crystal's structure or ground state is in some doubt; see the notes after the results.", "structure": {"cell": {"a": 5.709, "b": 9.847, "c": 3.263}, "sites": [["Ca", "4g", 0.0668, 0.3195, 0], ["Hf", "2b", 0, 0, 0.5], ["O", "4g", 0.2278, 0.0444, 0], ["O", "4h", 0.1378, 0.8065, 0.5]], "relaxed_in": "r²SCAN", "starting_structure": "a calculated one from the Materials Project"}, "values": {"host_band_gap_eV": 5.47, "stable_charges": [1, 0, -1], "transition_levels": [{"charges": "+1/0", "above_valence_band_eV": null, "below_conduction_band_eV": null}, {"charges": "0/-1", "above_valence_band_eV": 1.2, "below_conduction_band_eV": 4.26, "kind": "hole localised at the defect"}], "formation_energy_with_fermi_level_at_valence_band_top_eV": {"+1": null, "0": 2.06, "-1": 3.26}, "formation_energy_with_fermi_level_in_mid_gap_eV": 0.52, "growth_for_these_energies": {"favours_the_defect": "most", "chemical_potentials_from_elements_at_0_K_eV": {"Al": -6.8, "Hf": -9.63}, "in_equilibrium_with": ["O₂ gas at 1000 K and 1 bar", "solid CaHfO₃ from the Materials Project", "solid Ca₂Al₂O₅ from the Materials Project"]}, "unpaired_electrons": {"+1": null, "0": 1, "-1": 0}, "capture_of_a_carrier": {"charge_before": 0, "captures": "electron", "zero_phonon_line_eV": 4.26, "relaxation_energy_eV": 1.45, "mean_phonon_energy_meV": 57, "huang_rhys_factor": 25.5, "classical_barrier_to_nonradiative_capture_eV": 1.36, "emission_peak_if_radiative_eV": 2.81, "emission_width_at_300_K_eV": 0.76}}, "ground_state": {"method": "r²SCAN", "program": "our DFT code", "energy_above_hull_meV_per_atom": 3, "magnetic_order": "none"}, "notes_on_the_results": {"notes": ["Aligned by the mean electrostatic potential, HSE06's valence-band top lies 0.73 eV below r²SCAN's, and its conduction-band bottom 0.34 eV above r²SCAN's, whose gap is 4.40 eV with the supercell's settings. These values leave out spin–orbit coupling, which hardly changes the ground state's gap. Unless it is said below, a deep level stays put while those edges move, so its depth changes by that edge's shift.", "The formation energies and levels are from single points in our DFT code with r²SCAN, at the same k-point, on the structures that VASP relaxed: the perfect cell's and the defect's at charges of +1, 0 and −1, and also as the trapped hole distorts it. The elements' energies are our DFT code's too, as the chemical potentials are. The structures, the spins, the orbitals that decide which states count and the relaxation that follows a capture are VASP's. So are r²SCAN's own gap and band edges above, and the energy by which the perfect crystal traps a carrier, which therefore compares only roughly with the energies here.", "The level (+1/0) isn't settled, since if the localised hole comes out too deep, it comes out too near the valence band. At the level (0/−1) the hole is localised on a pair of O that were 2.78 Å apart. Its energy is taken from the orbital that it empties, in the distorted cell with that orbital filled, since r²SCAN would spread it out, and moves with the valence-band top from r²SCAN to HSE06.", "At a charge of −1, it has 6 O at 1.88 to 2.12 Å, where Hf had 6 O at 2.06 to 2.13 Å. At a charge of +1, it has 6 O at 1.78 to 2.16 Å, where Hf had 6 O at 2.06 to 2.13 Å, and lies 0.3 Å off the site, and 2 O atoms have moved 0.6 to 0.7 Å towards the defect's site, and two O have formed a bond of 1.55 Å. At a charge of 0 the defect has the localised hole. It is shared by two O, which close from 2.78 to 2.39 Å and hold 47% and 40% of its orbital.", "These energies put the crystal 3 meV per atom above its competing phases of other formulas, which is within the functional's error, so it is taken as level with them, which narrows the chemical potentials' range or fixes them.", "At a charge of 0 the defect can capture an electron from the conduction-band bottom, which frees 4.26 eV. The atoms then move, by 2.7 amu^½ Å in mass-weighted distance, and give 1.45 eV to phonons, so the emission peaks at 2.81 eV. Of that relaxation, 0.40 eV is the correction for the cell's size, mostly for the ions' polarisation beyond it. The motion and its forces are only those within the cell. By the forces that set off that motion, the phonons' mean energy is 57 meV, and so the Huang–Rhys factor is 26. That makes the band 0.68 eV wide at half its height in the cold, and 0.76 eV at 300 K. The two states' parabolas cross 1.4 eV up, which is the classical barrier to capture without light. Any error in HSE06's gap passes into these energies. Stiff modes rule the phonons' mean energy, so the Huang–Rhys factor is a lower bound. In our tests in GaN, this method's emission peaks were 0.15 to 0.9 eV too low.", "By this method a hole also traps itself in the perfect crystal, by 0.45 eV, so no more than the rest of its depth binds it to the defect.", "O₂ is taken as no richer than at 1000 K and 1 bar, and all else is at 0 K. With the Fermi level less than 2.21 eV below the conduction-band bottom its energy is below zero, so it would form until it had pushed the Fermi level back.", "With two or more holes, this defect may have a lower structure than the search found, since two O atoms can then bond, and not every pair was tried. So the values that this is likeliest to change aren't given, and the others are for the structures that were found.", "The remaining notes are on the crystal's structure and ground state.", "Learned potentials relaxed some other structures of this formula and put them higher, and DFT didn't calculate them, so one may still be lower."]}, "run_times": {"this_property": ["Our DFT code, r²SCAN single point, 6 runs: from 6 s (14 atoms, 60 k-points) to 2.8 min (84 atoms, 1 k-point, spin-polarised) on 4 vCPUs, summing to 7.6 min.", "Our DFT code, HSE06 single point with band energies (14 atoms, 30 k-points, bands at 2 k-points): 39 s on 16 vCPUs (AMD EPYC).", "Our DFT code, r²SCAN single point with band energies, 2 runs (14 atoms, 135 k-points): 11 s (bands at 4 k-points) and 33 s (bands at 16 k-points) on 4 vCPUs.", "Our DFT code, r²SCAN DFPT Γ-point phonons, permittivity and Born charges with their ground state (14 atoms, 60 k-points, further k-points of its own for the field's response): 1.9 min on 4 vCPUs (Intel Xeon 6975P-C).", "pydefect, finite-size charge corrections, 17 runs: 2 to 4 s each on 4 vCPUs, summing to 44 s.", "Its runs, timed or not, include those on the perfect crystal, and any on an element, but not those behind its hull of competing phases."]}}